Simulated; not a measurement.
{"formula": "Hf3Fe4Ge4", "space_group": "Immm", "property": "magnetocrystalline anisotropy and orbital moments", "method": {"name": "r²SCAN with spin–orbit coupling, in the projected form, by second variation, summed by tetrahedra, without the spins' canting", "program": "dft", "known_error": "On 20 ferromagnetic metals in our tests, given their measured structures and orders, it had the measured easy direction for 16 and the anisotropy constant within a factor of two for 10, but another order can reverse its sign. r²SCAN has no unique form for spins that can tilt. On 60 random magnets with small cells, in the DFT code but with smearing, older PAW data and coarser k-meshes, the spin–orbit part in its multicollinear form, which we trust less, differed from the projected form's by a median of 21%, and had the other sign for 6."}, "notes": ["With so heavy an element, second variation can be a third off a self-consistent result.", "The anisotropy is for 0 K, and includes the dipolar energy. We haven't tested the orbital moments against measurements.", "The remaining notes are on the crystal's structure and ground state.", "r²SCAN puts the magnetic metals Cr, Fe and Co too low in energy beside many of their compounds, so one that has been made can seem unstable, most of all where that element is among its competing phases.", "r²SCAN can give a metal moments that are too large, or that the real one lacks, and can choose the wrong order."], "structure": {"cell": {"a": 3.692, "b": 6.982, "c": 13.149}, "sites": [["Hf", "2a", 0, 0, 0], ["Hf", "4j", 0.5, 0, 0.3773], ["Fe", "8l", 0, 0.2949, 0.3234], ["Ge", "4h", 0, 0.1992, 0.5], ["Ge", "4i", 0, 0, 0.2172]], "relaxed_in": "r²SCAN", "starting_structure": "a calculated one from the Alexandria database"}, "values": {"anisotropy_constant_MJ_per_m3": 0.84, "anisotropy_energy_meV_per_magnetic_atom": 0.22, "easy_axis": "b", "hard_axis": "c", "direction_is_clear_of_the_k_point_error": true, "orbital_moments_μB": {"spins along b": {"Fe": 0.1}, "spins along a": {"Fe": 0.088}}}, "ground_state": {"method": "r²SCAN", "program": "dft", "energy_above_hull_meV_per_atom": 57, "magnetic_order": "antiferromagnetic"}, "notes_on_the_results": {"notes": ["In the calculated order, spins are parallel out to 2.74 Å, and opposed in all of the Fe–Fe pairs at 2.86 Å and in none at 3.69 Å. The real crystal's pattern can be another.", "Spin–orbit coupling is added to the collinear state by second variation. In r²SCAN the spin moments within atomic spheres are Fe ±2.39 μB.", "The easiest direction is b. Spins along a cost 0.222 meV per magnetic atom more, and along c, the hardest, 0.307. The barrier between the first two is K = 0.84 MJ/m³, to within about 0.04 from the k-points and how they are summed.", "In meV per magnetic atom, the energy along a less that along b is made of +0.267 from spin–orbit coupling in second variation with smearing, +0.013 from removing the smearing and −0.057 from the dipolar fields between the atoms (without a sample's shape). Half the change in each element's spin–orbit energy is Hf +0.167, Fe +0.105, Ge −0.003. That splits what two elements cause together equally between them, and would add up to the first part if second order were exact.", "Orbital moments are means over a site's atoms, projected on orthogonalised (Löwdin) atomic orbitals, in second variation, and positive where parallel to the atom's spin.", "The dipolar part is summed over the spin density of the run without spin–orbit coupling. It leaves out each atom's field on itself, taking an atom to be all the points that lie nearest to it. With touching spheres as the atoms, it would be −0.056 meV per magnetic atom, in place of −0.057.", "In its projected form, r²SCAN sees the spin density only along the direction that is being tested, so a tilt of the spins away from that direction has no exchange field. Symmetry lets the spins cant when they lie along some of these directions. The projected form leaves out the energy of that canting, which can exceed the whole anisotropy, and reverse its sign.", "The finest k-mesh has 2,400 points. The directions' energies are summed on it by tetrahedra, which have no smearing but converge more slowly with the k-mesh. The density, the spin and orbital moments and the elements' shares have a Gaussian smearing of 0.1 eV. The PAW data and the cutoff, of 561 eV, are the defaults of the DFT code."]}, "run_times": {"this_property": ["r²SCAN single point (11 atoms, 300 k-points, spin-polarised): 75 s on 8 vCPUs (Intel Xeon).", "NumPy and SciPy, dipolar sum over the spin density: 11 s on 8 vCPUs (Intel Xeon).", "r²SCAN single point with force-theorem magnetic anisotropy, continued from the converged state (11 atoms, 300 k-points, 2,400-point k-mesh for the non-self-consistent bands, spin-polarised): 12 min on 8 vCPUs (Intel Xeon).", "Together these used 1.8 vCPU-hours."]}}